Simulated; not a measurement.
{"formula": "RbBS3", "space_group": "P2_1/c", "property": "point defect", "of": {"defect": "N on S's site", "site": ["S", "4e", 0.0557, 0.6962, 0.8731]}, "method": {"name": "r²SCAN supercell at one k-point, searched from several starting structures in PBEsol, corrected for its size, and set against HSE06's band edges", "program": "VASP 6.6.1, with our DFT code for the band edges and the permittivity, and pydefect 0.10.1 for the correction", "known_error": "Twenty-four acceptors' levels were 0.26 eV from measured ones on average, and mostly too deep; formation energies were 0.5 eV off for Schottky and Frenkel pairs, nearly all in halides, and a like calculation of neutral oxygen vacancies was 0.8 eV off."}, "notes": ["Charges from +1 to −1 were calculated, in a supercell of 60 atoms whose images lie 10.3 Å apart. There, at one mean-value k-point, away from Γ, VASP relaxed twelve defect structures with PBEsol, and then, with r²SCAN, the best at each charge that the defect held. A relaxation stops, often at its first step in the second functional, once it is predicted to gain under 4 meV more in the first or 8 meV in the second, and that gain is counted. One that runs out of steps may have up to 50 meV left. The size correction (after Kumagai and Oba) uses a static permittivity of 5.9 to 9.0 by axis. Of three sites it is on the one that is lowest at a charge of −1, by 0.30 and 0.41 eV in PBEsol. Its other charges were started only there, and on another site its levels may differ.", "N₂ is taken as no richer than at 1000 K and 1 bar, and all else is at 0 K.", "The remaining notes are on the crystal's structure and ground state.", "The gap in r²SCAN is typically 20 to 30% too narrow, by our tests."], "caution": "Some of these results are doubtful; see the notes after them.", "values": {"host_band_gap_eV": 3.47, "stable_charges": [1, 0, -1], "transition_levels": [{"charges": "+1/0", "above_valence_band_eV": 0.47, "below_conduction_band_eV": 3.0}, {"charges": "0/-1", "above_valence_band_eV": 1.35, "below_conduction_band_eV": 2.12}], "formation_energy_with_fermi_level_at_valence_band_top_eV": {"+1": 2.19, "0": 2.66, "-1": 4.01}, "formation_energy_with_fermi_level_in_mid_gap_eV": 2.27, "growth_for_these_energies": {"favours_the_defect": "most", "chemical_potentials_from_elements_at_0_K_eV": {"N": -1.13, "S": -0.12}, "in_equilibrium_with": ["solid RbBS₂ from the Materials Project", "solid BN from the Materials Project", "solid Rb₂S₅ from the Materials Project"]}, "unpaired_electrons": {"+1": 0, "0": 1, "-1": 0}, "capture_of_a_carrier": {"charge_before": 0, "captures": "electron", "zero_phonon_line_eV": 2.12, "relaxation_energy_eV": 0.69, "mean_phonon_energy_meV": 67, "huang_rhys_factor": null, "classical_barrier_to_nonradiative_capture_eV": 0.74, "emission_peak_if_radiative_eV": 1.43, "emission_width_at_300_K_eV": 0.55}}, "structure": {"cell": {"a": 7.128, "b": 11.925, "c": 5.83, "beta": 105.04}, "sites": [["Rb", "4e", 0.2412, 0.0802, 0.2976], ["B", "4e", 0.2084, 0.7317, 0.1839], ["S", "4e", 0.0557, 0.6962, 0.8731], ["S", "4e", 0.31, 0.5972, 0.348], ["S", "4e", 0.4337, 0.6772, 0.6689]], "relaxed_in": "r²SCAN", "starting_structure": "a measured one from the Crystallography Open Database"}, "ground_state": {"method": "r²SCAN", "program": "our DFT code", "energy_above_hull_meV_per_atom": 0, "magnetic_order": "none"}, "notes_on_the_results": {"notes": ["Aligned by the mean electrostatic potential, HSE06's valence-band top lies 0.46 eV below r²SCAN's, and its conduction-band bottom 0.32 eV above r²SCAN's, whose gap is 2.69 eV with the supercell's settings. Unless it is said below, a deep level stays put while those edges move, so its depth changes by that edge's shift.", "At a charge of −1, it has 2 B at 1.43 Å, where S had 2 B at 1.90 to 1.94 Å, and lies 0.4 Å off the site. At a charge of 0, with one unpaired electron and 57% of the atoms' spin on one N, it has 2 B at 1.46 Å, where S had 2 B at 1.90 to 1.94 Å, and lies 0.5 Å off the site. At a charge of +1, it has 2 B at 1.45 to 1.54 Å, where S had 2 B at 1.90 to 1.94 Å, and lies 1.5 Å off the site.", "At a charge of 0 the defect can capture an electron from the conduction-band bottom, which frees 2.12 eV. The atoms then move, by 5.3 amu^½ Å in mass-weighted distance, and give 0.69 eV to phonons, so the emission peaks at 1.43 eV. Of that relaxation, 0.21 eV is the correction for the cell's size, mostly for the ions' polarisation beyond it. The motion and its forces are only those within the cell. By the forces that set off that motion, the phonons' mean energy is 67 meV, and so the Huang–Rhys factor is 10. That makes the band 0.51 eV wide at half its height in the cold, and 0.55 eV at 300 K. The two states' parabolas cross 0.74 eV up, which is the classical barrier to capture without light. Any error in HSE06's gap passes into these energies. Stiff modes rule the phonons' mean energy, and far softer ones the atoms' motion, so that Huang–Rhys factor can't be trusted. The electron is taken from its band's edge, though by this method it first traps itself in this crystal, by 1.38 eV, which would lower the zero-phonon line by as much. In our tests in GaN, this method's emission peaks were 0.15 to 0.9 eV too low.", "Only the nearest neighbours are listed, so longer bonds may be left out. HSE06 often makes so wide a gap too narrow, by a few tenths of an eV or, in the widest, by over 2 eV, so levels may lie further from one edge or both than is given, and one just inside the true gap may be missed. The edges' error also passes into the formation energies of charged states, and of those with a shallow or localised carrier."]}, "run_times": {"this_property": ["Our DFT code, r²SCAN single point (20 atoms, 24 k-points): 10 s on 4 vCPUs (Intel Xeon).", "Our DFT code, HSE06 single point with band energies (20 atoms, 24 k-points, bands at 4 k-points): 93 s on 32 vCPUs (AMD EPYC).", "Our DFT code, r²SCAN single point with band energies (20 atoms, 40 k-points, bands at 4 k-points): 23 s on 4 vCPUs (AMD EPYC).", "Our DFT code, r²SCAN DFPT Γ-point phonons, permittivity and Born charges with their ground state (20 atoms, 40 k-points, further k-points of its own for the field's response): 43 s on 16 vCPUs (AMD EPYC).", "pydefect, finite-size charge corrections, 13 runs: 2 to 3 s each on 4 vCPUs, summing to 29 s.", "Its runs, timed or not, include those on the perfect crystal, and any on an element, but not those behind its hull of competing phases."]}}